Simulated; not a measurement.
{"formula": "Ti6InSn", "space_group": "Pm-3", "property": "magnetic ground state among collinear orders", "method": {"name": "r²SCAN", "program": "dft", "known_error": "On metals with no moment on V to Ni or in an f shell in our tests, it told rightly whether a magnet has a net moment or is an antiferromagnet in 4 of 7, gave moments to 7 of 18 that have no magnetic order, and made weak magnets' moments several times too large. Its competing phases and elements may have used any of our builds. Put on one zero, their energies agreed within 0.13 meV per atom in nine of ten, but about one magnetic run in fifty ended in another state."}, "notes": ["The moments are spins alone, and a site's is that within a sphere whose radius is about 0.4 of its atom's shortest bond.", "The values with spin–orbit coupling rest on a further run, with no atom moved and the spins started along c. All the others leave it out.", "The polarisation is averaged over about 0.1 eV.", "r²SCAN can give a metal moments that are too large, or that the real one lacks, and can choose the wrong order."], "caution": "Some of these results are doubtful; see the notes after them.", "structure": {"cell": {"a": 5.277}, "sites": [["Ti", "6f", 0.2502, 0, 0.5], ["In", "1a", 0, 0, 0], ["Sn", "1b", 0.5, 0.5, 0.5]], "relaxed_in": "r²SCAN", "starting_structure": "a calculated one from the Open Quantum Materials Database"}, "values": {"magnetic_order": "ferromagnetic", "kind_of_order_is_decided_in_this_method": true, "net_moment_μB_per_formula_unit": 6.97, "magnetisation_T": 0.55, "site_moments_μB": {"Ti": 0.82, "Sn": -0.05}, "spin_polarisation_at_fermi_level_percent": 18, "with_spin_orbit": {"sizes_of_spin_moments_μB": {"Ti": 0.83}, "net_spin_moment_μB_per_formula_unit": 7.06}, "without_it_on_the_same_k_points": {"sizes_of_spin_moments_μB": {"Ti": 0.83}, "net_spin_moment_μB_per_formula_unit": 7.07}, "list_of_orders": [{"order": "parallel spins", "energy_meV_per_magnetic_atom": 0}, {"order": "spins opposed in half of the Ti–Ti pairs at 2.64 Å and all at 3.23 Å (0.7 μB on only 2/3 of the Ti)", "energy_meV_per_magnetic_atom": 16.0}, {"order": "spins opposed in 1/6 of the Ti–Ti pairs at 2.64 Å and 1/3 at 3.23 Å", "energy_meV_per_magnetic_atom": 18.9}, {"order": "spins opposed in 1/4 of the Ti–Ti pairs at 2.64 Å and none at 3.23 Å (0.3 to 0.7 μB on only 2/3 of the Ti)", "energy_meV_per_magnetic_atom": 23}, {"order": "spins opposed in all of the Ti–Ti pairs at 2.64 Å and half at 3.23 Å (0.3 μB on Ti)", "energy_meV_per_magnetic_atom": 33}]}, "ground_state": {"method": "r²SCAN", "program": "dft", "energy_above_hull_meV_per_atom": 7}, "notes_on_the_results": {"notes": ["By their coarse meshes of k-points, the list's energies can be several meV off.", "This is the lowest state found from 11 collinear starts. The list's distances and energies, per Ti, are from rougher runs with fewer k-points, on the structure relaxed from parallel spins. With the two compared states relaxed and with the full k-points, the best other state lies 13.7 meV per Ti higher. The list leaves out further states, from +29 up."]}}